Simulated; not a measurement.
{"formula": "MnC6H2O4N2·2H2O", "space_group": "P-1", "property": "magnetic ordering temperature, exchange couplings and magnons", "method": {"name": "r²SCAN+rVV10 fit to collinear orders' energies, with a classical Monte Carlo", "program": "The DFT code and UppASD 6.0.2", "known_error": "On insulators in our tests, it came within a quarter of the measured ordering temperature for 8 of 17, and was mostly too high."}, "notes": ["The couplings are from the energies of collinear orders, with the relaxed crystal held. 14 runs were made, in cells of up to 42 atoms. The k-meshes have 48 to 60 points.", "They are fitted to E = −Σ J e·e over pairs of unit vectors, so a positive J favours parallel spins. There are 7 couplings, out to 8.7 Å, which take in those of longer bonds. They have as many terms as there are energies, so nothing tests the fit.", "The magnons are from linear spin-wave theory without anisotropy.", "The Curie–Weiss temperature is much rougher than an ordering temperature, and can have the wrong sign where couplings compete.", "A coupling's neighbours are the number of such pairs that an atom of its first site has, on average.", "With the same couplings, quantum spins S would have mean-field and Curie–Weiss temperatures (S + 1)/S times as large as these classical ones.", "For Cr, Mn, Fe and Ni, r²SCAN's couplings are about 1.2 to 2.2 times too strong (judging by Alaei et al., arXiv:2504.15764). Classical spins order too low, which partly hides that in the temperature.", "The remaining notes are on the crystal's structure and ground state.", "Without a U, the gap in r²SCAN+rVV10 of a compound with moments on an open d shell can be several times too narrow.", "r²SCAN+rVV10 can choose the wrong magnetic order, or give one to a crystal that really has none."], "structure": {"cell": {"a": 4.892, "b": 6.432, "c": 7.274, "alpha": 101.4, "beta": 102.89, "gamma": 111.92}, "sites": [["Mn", "1a", 0, 0, 0], ["C", "2i", 0.0946, 0.8747, 0.3823], ["C", "2i", 0.1034, 0.8559, 0.5707], ["C", "2i", 0.216, 0.7414, 0.2531], ["O", "2i", 0.194, 0.7683, 0.0827], ["O", "2i", 0.3339, 0.6225, 0.3245], ["O", "2i", 0.455, 0.2949, 0.1326], ["N", "2i", 0.01, 0.9823, 0.6878], ["H", "2i", 0.193, 0.7423, 0.6275], ["H", "2i", 0.4025, 0.6819, 0.9457], ["H", "2i", 0.4419, 0.4411, 0.1945]], "relaxed_in": "r²SCAN+rVV10", "starting_structure": "a measured one from the Crystallography Open Database"}, "values": {"neel_temperature_K": 2.1, "mean_field_temperature_K": 3.9, "curie_weiss_temperature_K": -4.6, "model_keeps_the_order": true, "magnon_bandwidth_meV": 0.44, "fastest_magnon_speed_km_per_s": 0.4, "slowest_magnon_speed_km_per_s": 0.05, "mean_spins_with_what_they_induce_μB": {"Mn": 5.0}, "chief_couplings": [{"pair": "Mn–Mn", "distance_Å": 4.89, "neighbours": 2, "spins": "opposed", "J_meV": -0.13}, {"pair": "Mn–Mn", "distance_Å": 6.43, "neighbours": 2, "spins": "parallel", "J_meV": -0.03}, {"pair": "Mn–Mn", "distance_Å": 6.47, "neighbours": 2, "spins": "opposed", "J_meV": -0.06}, {"pair": "Mn–Mn", "distance_Å": 7.27, "neighbours": 2, "spins": "opposed", "J_meV": -0.37}, {"pair": "Mn–Mn", "distance_Å": 7.77, "neighbours": 2, "spins": "parallel", "J_meV": -0.01}, {"pair": "Mn–Mn", "distance_Å": 7.81, "neighbours": 2, "spins": "parallel", "J_meV": -0.01}, {"pair": "Mn–Mn", "distance_Å": 8.7, "neighbours": 2, "spins": "opposed", "J_meV": 0.0}]}, "ground_state": {"method": "r²SCAN+rVV10", "program": "dft", "energy_above_hull_meV_per_atom": 161, "magnetic_order": "antiferromagnetic"}, "notes_on_the_results": {"notes": ["All of one atom's couplings add up to: Mn +1.02 meV. In such a sum each counts as positive where it favours this order. In the model, parallel spins lie 1.1 meV per spin above this order, with the structure held.", "In the model this order is stable against every small turn, so no spiral, canting or other order lies lower.", "The remaining notes are on the crystal's structure and ground state.", "Its volume ends 7% smaller than in the measured structure from which it began. The calculation leaves out thermal and zero-point expansion."]}, "run_times": {"this_property": ["r²SCAN+rVV10 single point, 14 runs (42 atoms, spin-polarised): from 15 s (48 k-points) to 39 s (60 k-points) on 16 vCPUs (AMD EPYC), summing to 5.0 min.", "UppASD, classical Heisenberg Monte Carlo temperature scan with the model's ground state and spin waves (2 spins and 14 couplings per cell, supercells of some thousands of spins): 22 s on 16 vCPUs (AMD EPYC).", "Together these used 85 vCPU-minutes."]}}